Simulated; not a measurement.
{"property": "capture of carriers at a defect's level", "host": "α-quartz SiO₂", "formula": "SiO2", "space_group": "P3_221", "defect": "C on a site of O next to an interstitial K", "symbol": "C_O–K_i", "level": "(+3/+2)", "series": ["Capture at the levels of C_O–K_i in α-quartz SiO₂", "Capture at the (+3/+2) level of C_O in α-quartz SiO₂, alone and with a neighbouring defect", "Capture at the (+3/+2) level of K_i in α-quartz SiO₂, alone and with a neighbouring defect"], "method": "Every value is calculated by DFT, and not measured, in our plane-wave PAW DFT code. Each is under its method's name: the screened hybrid HSE06; DD-r²SCAN, which is r²SCAN with a share of 1/ε∞ = 0.417 of unscreened exact exchange; the middle-range hybrid HISS; or plain r²SCAN, whose gap is too narrow. The cell has 144 sites, on r²SCAN's lattice, with one mean-value k-point and smooth cutoffs centred on 510 eV (HSE06 and HISS) and 540 eV (DD-r²SCAN and r²SCAN). Each charge's start came from a search of many sites, shapes and spins in r²SCAN and HSE06, on an earlier build. HSE06 relaxed those starts. To find two states that a downhill path joins, one charge's structure is then given the other charge and relaxed. Each method relaxed both states at those spins, and followed each along the line through the minima, with closed shells kept unpolarised. Lower electronic states were searched for at both minima's structures, and not at the other points. The points take a looser SCF tolerance than the default, which moved a test's energy by under 0.2 meV. Where the carrier leaves its orbital on the defect, the difference of the two curves is extended as a straight line. Levels have Kumagai and Oba's correction (Phys. Rev. B 89, 195205), and count from that method's own band edges. The ions beyond the cell are added, as a second vibration that a point charge displaces, to the relaxation energies, Huang–Rhys factors, light, barriers and cross-sections. Cross-sections follow Alkauskas, Yan and Van de Walle (Phys. Rev. B 90, 075202), on each method's anharmonic curves. All take HSE06's electron–phonon coupling with the bands within 26 meV of the edge, uncorrected for the cell's charge, and a point charge's Sommerfeld factor at HSE06's harmonic mean mass. That analysis is by our own code. There is no spin–orbit coupling, dispersion term, vibrational entropy or narrowing of the gap by vibrations.", "lab_check": {"result": "This kind missed most of the marks that were set before it was compared with measurements. Only its levels passed. The figures are HSE06's, mostly for Si, Ge and GaN, and no gate oxide or silicon nitride was checked.", "levels": "Passed in HSE06 and DD-r²SCAN, and missed in the other two. 55 of 57 were found, and missed by 0.13 eV on average (10% of the gap), and by up to 0.67. DD-r²SCAN's missed by 0.13, HISS's by 0.18 and r²SCAN's by 0.28. Differences within a host missed by 0.14 eV, which is 90% of their mean size, though those over 0.2 eV had the right sign in 93% of pairs. The only three in oxides (Ga₂O₃ and ZnO) were all about 0.4 eV too shallow (34 to 71% of their depth). HSE06's gaps of GaN and AlN are 8% too narrow, and the other hybrids' 5 to 16% too wide. Oxides' gaps may be further off.", "relaxation_energies": "Missed. 20 were too large by 0.17 eV on average (53% of the measured mean), as an offset and not a factor, and the other hybrids' were larger still. In GaN about 0.07 eV of that comes from how the measured ones are defined. Changes within a host were good to 28%, and those over 0.1 eV had the right sign in 96% of pairs. Ten phonon energies were 37% too low, largely as they leave out the ions beyond the cell.", "light": "Missed. All 16 energies were too low, by 0.45 eV on average (17%; DD-r²SCAN's missed by 12% and HISS's by 11%) and by up to 1.3 in ZnO, though changes over 0.2 eV within a host all had the right sign. Ten widths in GaN were within 11% on average, but their order was unreliable.", "cross_sections": "Missed badly. 30 of 44 got a value. The 16 that release under three times their relaxation energy were off by a median factor of 10, and by up to 10⁵. The other 14 were off by a median factor of about 6,000, and by up to 10¹⁰ or more, nearly all too low, as were all 7 at attractive centres.", "barriers": "Missed. The cross-sections' own had a value for only 11, which missed by 0.02 eV on average, or as much as their size. Of the 16 classical barriers on the curves, 8 were under 0.1 eV, and the rest were 0.12 to 2.3 eV. So a high barrier or a small cross-section here doesn't show that the real capture is slow."}, "known_error": "A random sample, of 69 levels of 25 defects, was repeated in HSE06 in a cell about twice as large, at one k-point. In gaps over 2 eV the levels moved by 0.3% of the gap on average, the relaxation energies by 1.5% of their mean and the barriers by 5% of theirs. In narrower gaps those were 1.3%, 7% and 27%, the last mostly in a few cases. Cross-sections typically moved under twofold, but at worst by over 10⁵ (in Ge). By the later, fuller set of those repeats, about one in nine distances between the minima, and one in seven Huang–Rhys factors, moved by 10% or more. Searching 26 crossings in all coordinates changed their barriers by about 20% of their mean, and lowered 5 by over 0.1 eV. In a small cell, VASP's HSE06 repeated 172 sums of the two relaxation energies to 0.3% of their mean in the wider gaps, and to 0.5% in the narrower. In one more it ended in another electronic state, and was 55% higher. A barrier that rests on an extended curve is rough. Searching 61 defects again, with three times the random moves, found a lower state at 7 of their 183 stable charges (4%).", "definitions": "Q is the mass-weighted distance along the straight line from the higher charge's minimum (x = 0) to the lower's (x = 1). A charge's relaxation energy is its energy at the other's structure above its own minimum. Its phonon energy is from the cell's curvature along Q about that minimum, and its Huang–Rhys factor counts the phonons in its relaxation. A barrier on the curves is the least classical energy at which the two states meet, with the carrier at its band's edge. Tunnelling or a crossing off the line can make a real activation energy far lower, and a repulsive centre's field adds to it. Marcus's is (released − λ)²/4λ, for the mean relaxation energy λ, where the two are within twofold. A capture is inverted if it releases more than the final charge's relaxation energy. Light's energies are vertical ones, between the level and that band's edge. They're given where they lie in the gap and both charges keep the carrier on the defect, and don't show that it glows. A width is at half height, for a Gaussian. It takes one vibration along the line for all those in the cell, and so is narrower than they would give wherever soft and stiff ones both take part. A cross-section is for direct capture by many phonons alone, into one final structure, and is the coefficient over √(3kT/m), with the density-of-states mass. It leaves out capture through excited or hydrogen-like states, other vibrations, Auger capture and light, so a real one can be far larger. The carrier is taken to be in its band, though many oxides trap holes by themselves. A host's atom between the sites, with an empty site beside it, has sometimes just swung aside by about 1 Å, with its bonds whole. A small v is a vacancy.", "notes_with_values_in_HSE06_unless_they_name_another_method": ["Some of these results are doubtful; see the notes after them."], "band_gap_eV": {"HSE06": 7.82, "DD-r²SCAN": 10.58, "HISS": 8.97, "r²SCAN": 6.61}, "level_above_valence_band_eV": {"HSE06": 0.93, "DD-r²SCAN": 2.24, "HISS": 1.32, "r²SCAN": 0.0}, "distance_between_the_minima_u½Å": {"HSE06": 8.48, "DD-r²SCAN": 9.73, "HISS": 9.17, "r²SCAN": 8.12}, "longest_move_of_an_atom_Å": {"HSE06": 0.72, "DD-r²SCAN": 0.74, "HISS": 0.72, "r²SCAN": 0.71}, "part_of_each_relaxation_energy_from_ions_beyond_the_cell_eV": 0.33, "states": [{"charge": 3, "net_spin_μB": 0, "structure_in_HSE06": "One K lies between the sites, with 5 O at 2.43 to 2.65 Å, 1 C at 2.80 Å and 4 Si at 2.98 to 3.08 Å. One C lies between the sites, with 1 O at 1.27 Å, 2 Si at 1.98 to 2.01 Å and 1 K at 2.80 Å. A 2-fold site of O is empty, 1.58 Å from the K and 1.23 Å from the C. Those two atoms are 2.80 Å apart. Of the host's other atoms, these have drawn apart: O–Si from 1.61 to 3.06 Å.", "relaxation_energy_eV": {"HSE06": 2.0, "DD-r²SCAN": 2.22, "HISS": 2.12, "r²SCAN": 1.68}, "phonon_energy_meV": {"HSE06": 19, "DD-r²SCAN": 18, "HISS": 18, "r²SCAN": 20}, "Huang_Rhys_factor": {"HSE06": 90.0, "DD-r²SCAN": 110.0, "HISS": 100.0, "r²SCAN": 72.0}}, {"charge": 2, "net_spin_μB": 1, "structure_in_HSE06": "One K lies between the sites, with 5 O at 2.46 to 2.63 Å, 4 Si at 3.00 to 3.15 Å and 1 C at 3.02 Å. One C lies between the sites, with 1 O at 1.49 Å, 2 Si at 1.93 to 1.94 Å and 1 K at 3.02 Å. A 2-fold site of O is empty, 1.51 Å from the K and 1.52 Å from the C. Those two atoms are 3.02 Å apart.", "relaxation_energy_eV": {"HSE06": 2.25, "DD-r²SCAN": 2.44, "HISS": 2.42, "r²SCAN": 2.22}, "phonon_energy_meV": {"HSE06": 34, "DD-r²SCAN": 33, "HISS": 33, "r²SCAN": 35}, "Huang_Rhys_factor": {"HSE06": 59.0, "DD-r²SCAN": 67.0, "HISS": 65.0, "r²SCAN": 57.0}}], "electron_capture": {"reaction": "C_O–K_i(+3) + e⁻ → C_O–K_i(+2)", "centre": "attractive", "energy_released_eV": {"HSE06": 6.89, "DD-r²SCAN": 8.34, "HISS": 7.65, "r²SCAN": 6.6}, "barrier_rests_on_an_extended_curve_in": "HSE06, DD-r²SCAN and HISS", "barrier_on_the_curves_eV": {"HSE06": "over 2.5", "DD-r²SCAN": "over 2.5", "HISS": "over 2.5", "r²SCAN": "not found, as the level stops moving"}, "Marcus's_barrier_eV": {"HSE06": "over 2.5", "DD-r²SCAN": "over 2.5", "HISS": "over 2.5", "r²SCAN": "over 2.5"}, "emitted_light_eV": {"HSE06": 4.64, "DD-r²SCAN": 5.9, "HISS": 5.24, "r²SCAN": 4.38}, "its_width_at_0_K_eV": {"HSE06": 0.55, "DD-r²SCAN": 0.55, "HISS": 0.55, "r²SCAN": 0.55}, "absorbed_light_that_frees_the_carrier_eV": {"DD-r²SCAN": 10.56}, "doubts_on_the_cross_section": "In HSE06 the capture releases over three times its relaxation energy, where one vibration gives far too little, and other routes usually take over. An attractive centre often captures much faster through its hydrogen-like states.", "direct_multiphonon_cross_section_at_300_K_cm²": {"HSE06": "under 1e-24", "DD-r²SCAN": "under 1e-24", "HISS": "under 1e-24"}, "in_HSE06": {"coupling_eV_per_u½Å": 0.018, "coupling_taken_at": "C_O–K_i(+2)", "Sommerfeld_factor_at_300_K": 76.0}}, "hole_capture": {"reaction": "C_O–K_i(+2) + h⁺ → C_O–K_i(+3)", "centre": "repulsive", "energy_released_eV": {"HSE06": 0.93, "DD-r²SCAN": 2.24, "HISS": 1.32, "r²SCAN": 0.0}, "barrier_on_the_curves_eV": {"DD-r²SCAN": 0.0}, "Marcus's_barrier_eV": {"HSE06": 0.17, "DD-r²SCAN": 0.0, "HISS": 0.1, "r²SCAN": 0.49}, "absorbed_light_that_frees_the_carrier_eV": {"HSE06": 3.18, "DD-r²SCAN": 4.68, "HISS": 3.74, "r²SCAN": 2.23}, "no_cross_section": "No usable electron–phonon coupling was obtained."}, "agreement_between_methods": {"the_level_lies": {"in the gap's lower half": "HSE06, DD-r²SCAN, HISS and r²SCAN"}, "the_lower_barrier_on_the_curves_is": {"the hole's": "HSE06, DD-r²SCAN and HISS"}, "the_electron's_capture_is": {"inverted": "HSE06, DD-r²SCAN, HISS and r²SCAN"}, "the_hole's_capture_is": {"not inverted": "HSE06, HISS and r²SCAN", "inverted": "DD-r²SCAN"}, "range_of_λ_among_the_hybrids_as_percent_of_its_mean": 9}, "atoms_in_HSE06": {"orbital_that_takes_the_carrier": "By Löwdin's projections at x = 0.5 and one k-point, which can make like atoms differ, it has 68% on C1 (mostly p) and 16% on O1 (mostly p), and 0% on the half of the atoms that is furthest from the defect.", "bonds_and_near_distances_that_change_most_Å_from_+3_to_+2": ["O1–Si3 3.056 → 1.838", "K1–C1 2.797 → 3.024", "O1–C1 1.271 → 1.495", "O3–K1 3.229 → 3.373", "O2–K1 3.321 → 3.444", "Si1–C1 2.014 → 1.941"], "columns": "atom | place at x = 0, in Å from the defect's middle | move to x = 1, in Å | moments at x = 0 and 1, in μB | Bader charges likewise", "nearest_atoms": ["K1 | -1.23 -0.76 0.20 | 0.10 -0.06 0.06 | 0.00 0.01 | 0.85 0.86", "C1 | 1.14 0.65 -0.27 | 0.18 0.23 0.04 | 0.00 0.67 | -0.22 -0.91", "O1 | 1.84 1.41 -1.00 | 0.41 0.34 -0.01 | 0.00 0.10 | -1.31 -1.43", "Si1 | 0.29 1.66 1.25 | 0.10 0.10 -0.03 | 0.00 0.04 | 3.24 3.25", "Si2 | 1.55 -1.23 -0.76 | 0.13 0.29 -0.01 | 0.00 0.06 | 3.23 3.24", "O2 | -1.07 0.60 -2.83 | -0.01 0.06 -0.03 | 0.00 0.01 | -1.67 -1.67", "O3 | -2.27 2.04 -1.04 | 0.05 0.07 0.00 | 0.00 0.00 | -1.67 -1.67", "Si3 | 3.84 3.62 -0.30 | -0.51 -0.49 -0.14 | 0.00 0.01 | 3.28 3.33", "O4 | -0.46 -4.63 -1.64 | 0.10 0.33 0.33 | 0.00 0.00 | -1.67 -1.68"]}, "curves_in_HSE06": {"columns": "x | Q in u½Å | the cell's energy in eV above its own minimum, of C_O–K_i(+3) | of C_O–K_i(+2). Brackets mark a point that the curve leaves out, as one charge's electrons are changing their state there or before it, and a dash one that wasn't obtained.", "points": ["-0.75 | -6.37 | 2.625 | –", "-0.57 | -4.88 | 1.426 | (4.444)", "-0.40 | -3.38 | 0.629 | (3.599)", "-0.23 | -1.94 | 0.189 | 2.757", "0.00 | 0.00 | 0.000 | 1.916", "0.17 | 1.41 | 0.080 | 1.478", "0.33 | 2.83 | 0.282 | 1.121", "0.50 | 4.24 | 0.556 | 0.793", "0.67 | 5.66 | 0.864 | 0.467", "0.83 | 7.07 | 1.205 | 0.161", "1.00 | 8.48 | 1.671 | 0.000", "1.17 | 9.93 | 2.600 | 0.362", "1.21 | 10.28 | 2.975 | 0.620", "1.29 | 10.97 | 4.015 | 1.458", "1.36 | 11.55 | (5.379) | 2.682"]}, "host_crystal": {"primitive_cell_Å": ["4.9192 0.0000 0.0000", "-2.4596 4.2602 0.0000", "0.0000 0.0000 5.4160"], "supercell_matrix": [[-2, 1, 0], [-2, -3, 0], [2, 1, 2]], "nearest_image_Å": 13, "means_over_directions_in_r²SCAN": {"optical_permittivity": 2.4, "static_permittivity": 4.5, "mean_longitudinal_optical_phonon_meV": 124}, "masses_of_one_band_and_valley_in_HSE06": {"electron": {"density_of_states": 0.49, "harmonic_mean": 0.49}, "hole": {"density_of_states": 4.2, "harmonic_mean": 3.0}}}, "notes_on_the_results": {"notes_with_values_in_HSE06_unless_they_name_another_method": ["In C_O–K_i(+3), C has left its site.", "The search for starts, in HSE06 or r²SCAN, met a state well under its own lowest C_O–K_i(+3), at this charge or another, in which the host had rearranged further or another defect had formed. That state wasn't taken as a start.", "At the other charge's structure C_O–K_i(+3) has a lower electronic state than the one whose values are given: by 0.13 eV in r²SCAN (net spin 0 μB).", "In C_O–K_i(+2), C has left its site.", "In the search for starts this pair at +3 lay above its separated parts at every Fermi level, so there it isn't bound, and would last only while they can't move.", "In HSE06, DD-r²SCAN, HISS and r²SCAN the charge correction of C_O–K_i(+3) is large or fits poorly, so the level is less sure.", "In HSE06, DD-r²SCAN, HISS and r²SCAN an atom moves by over 0.6 Å, so one straight vibration describes the change only roughly.", "In r²SCAN the level stops moving along the line before it reaches the conduction band. An excited state, which an extended curve may follow, or other motions could still take it there, so this doesn't show that electrons are captured slowly.", "A level that involves a strongly relaxed state can depend on the cell. "]}, "run_times": ["HSE06 relaxation and search for lower electronic states in our DFT code, 3 runs (145 atoms): 19 to 30 s each on one H100.", "HSE06 in our DFT code: both charges' relaxations, the points of both curves, and the searches for lower electronic states (145 atoms): 151 s on one H100.", "HSE06 relaxation of the perfect supercell, and band edges in the primitive cell, in our DFT code (144 atoms): 15 s on one H200.", "HSE06 electron–phonon couplings with the band edges in our DFT code (145 atoms): 104 s on one H100.", "DD-r²SCAN in our DFT code: both charges' relaxations, the points of both curves, and the searches for lower electronic states (145 atoms): 210 s on one H100.", "DD-r²SCAN relaxation of the perfect supercell, and band edges in the primitive cell, in our DFT code (144 atoms): 14 s on one H200.", "HISS in our DFT code: both charges' relaxations, the points of both curves, and the searches for lower electronic states (145 atoms): 226 s on one H100.", "HISS relaxation of the perfect supercell, and band edges in the primitive cell, in our DFT code (144 atoms): 24 s on one H200.", "r²SCAN in our DFT code: both charges' relaxations, the points of both curves, and the searches for lower electronic states (145 atoms): 731 s on 32 vCPUs (AMD EPYC 9755).", "r²SCAN relaxation of the perfect supercell, and band edges in the primitive cell, in our DFT code (144 atoms): 10 s on 32 vCPUs (AMD EPYC)."]}